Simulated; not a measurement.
{"formula": "Y(SeO3)F", "space_group": "P-1", "property": "effective masses", "method": {"name": "r²SCAN without spin–orbit coupling or phonons, as the bare bands' conductivity masses, averaged over each edge's carriers at 300 K", "program": "The DFT code and BoltzTraP2 26.3.1", "known_error": "In our tests against HSE06 with spin–orbit coupling, r²SCAN's mean masses were 8% off for the electrons of 12 semiconductors and 13% off for the holes of nine, which were mostly too light."}, "notes": ["A carrier's mass is the harmonic mean over directions.", "The distance to the next band is the least at one k-point, among the states within 0.1 eV of the edge.", "Coordinates of k are in the reciprocal axes of the conventional cell.", "The remaining notes are on the crystal's structure and ground state.", "The gap in r²SCAN is typically 20 to 30% too narrow, by our tests."], "caution": "The crystal's structure or ground state is in some doubt; see the notes after the results.", "values": {"electron_mass_mₑ": 1.9, "electron_masses_by_direction_mₑ": {"at 5° from [111]": 0.84, "at 20° from [11−1]": 3.7, "at 16° from [1−10]": 9.7}, "electron_density_of_states_mass_mₑ": 3.3, "effective_density_of_conduction_states_at_300_K_per_cm3": 1.5e+20, "conduction_bottom_at": "zone-boundary point k = (0.5, −0.5, 0)", "distance_to_the_next_conduction_band_eV": 0.47, "hole_mass_mₑ": 2.4, "hole_masses_by_direction_mₑ": {"at 8° from the normal to the bc plane": 1.1, "at 20° from [011]": 3.2, "at 14° from [01−1]": 14}, "hole_density_of_states_mass_mₑ": 4.2, "effective_density_of_valence_states_at_300_K_per_cm3": 2.1e+20, "valence_top_at": "near k = (−0.5, 0.1, 0.35)", "distance_to_the_next_valence_band_eV": 0.05}, "structure": {"cell": {"a": 4.366, "b": 6.53, "c": 6.958, "alpha": 92.4, "beta": 95.03, "gamma": 96.49}, "sites": [["Y", "2i", 0.0414, 0.1359, 0.2573], ["Se", "2i", 0.18, 0.3554, 0.7783], ["O", "2i", -0.0075, 0.817, 0.0713], ["O", "2i", 0.0889, 0.4867, 0.2695], ["O", "2i", 0.1167, 0.177, 0.5857], ["F", "2i", 0.4583, 0.8422, 0.7589]], "relaxed_in": "r²SCAN", "starting_structure": "a calculated one from the Open Quantum Materials Database"}, "ground_state": {"method": "r²SCAN", "program": "dft", "energy_above_hull_meV_per_atom": 10, "magnetic_order": "none"}, "notes_on_the_results": {"notes": ["The remaining notes are on the crystal's structure and ground state.", "Another structure of this formula, one from the Materials Project in space group P2_1/c, lies 7 meV per atom below the crystal."]}, "run_times": {"this_property": ["r²SCAN single point with band energies, 5 runs (12 atoms, 54 k-points): from 8 s (bands at 141 k-points) to 13 s (bands at 320 k-points) on 16 vCPUs (AMD EPYC), summing to 49 s.", "r²SCAN single point with band energies (12 atoms, 54 k-points, bands at 1 k-point): 10 s on 4 vCPUs (AMD EPYC).", "BoltzTraP2, band interpolation and Boltzmann transport (12 atoms, 4 bands, 653 irreducible k-points): 11 s on 4 vCPUs (AMD EPYC).", "Together these used 14 vCPU-minutes."]}}